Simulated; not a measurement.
{"formula": "C19H16O3", "space_group": "P-1", "property": "orbital make-up of the electronic states", "method": {"name": "r²SCAN+rVV10, with Löwdin's projections of the states", "program": "our DFT code", "known_error": "In our tests on 61 crystals, our DFT code and VASP agreed within 0.05 eV on a centre and 1 point on a share nine times in ten, but another choice of orbitals often changes a share by 10 to 60% of itself, and typically moves a centre by 0.1 eV, or by 0.3 for an early metal's d and 0.7 for a metal's p."}, "notes": ["Our DFT code projects the states on free atoms' orbitals, made orthogonal by Löwdin's method, and our own script averages over energy, so counts and shares are approximate.", "A shell's centre is the mean energy of the middle 80% of its filled states, over all its element's atoms, and its marks are the means around their 10% and 90% points. Its count includes its share of the bonds, so a formally empty shell has one too.", "What a shell has below the lowest energy that is counted, as in the 2s bands of N, O and F, is left out, so its count can be short.", "Energies are from the valence-band top, and states are counted down to −12 eV. A shell may have gaps between its marks, so its centre is a mean and needn't be a level. Weight in a distant band can pull a mark far out, and the centre too.", "The shares of the highest filled and the lowest empty state are means over any states that are degenerate with them. Those within 0.3 eV can differ, since a flatter band nearby can outweigh that state.", "The rest of the states lies in shells that aren't named, such as most elements' outer s, or in no orbital, as between the atoms."], "caution": "The crystal's structure or ground state is in some doubt; see the notes after the results.", "values": {"filled_shells": {"C 2p": {"electrons_per_atom": 2.8, "centre_eV": -4.76, "lower_mark_eV": -9.2, "upper_mark_eV": -1.1}, "H 1s": {"electrons_per_atom": 0.7, "centre_eV": -5.37, "lower_mark_eV": -10.0, "upper_mark_eV": -2.8}, "O 2p": {"electrons_per_atom": 4.5, "centre_eV": -3.75, "lower_mark_eV": -7.7, "upper_mark_eV": -0.7}}, "shares_within_0.3_eV_of_the_valence_band_top_percent": {"C 2p": 88, "O 2p": 9, "H 1s": 2, "the rest": 1}, "shares_within_0.3_eV_of_the_conduction_band_bottom_percent": {"C 2p": 82, "O 2p": 15, "H 1s": 1, "the rest": 2}, "shares_of_the_highest_filled_state_percent": {"C 2p": 88, "O 2p": 10, "H 1s": 2, "the rest": 1}, "shares_of_the_lowest_empty_state_percent": {"C 2p": 82, "O 2p": 15, "H 1s": 1, "the rest": 2}}, "structure": {"cell": {"a": 8.878, "b": 8.585, "c": 10.025, "alpha": 106.52, "beta": 95.96, "gamma": 108.76}, "sites": [["C", "2i", -0.0006, 0.3236, 0.111], ["C", "2i", 0.0223, 0.0541, 0.3509], ["C", "2i", 0.0381, 0.1405, 0.7043], ["C", "2i", 0.0743, 0.7676, 0.2671], ["C", "2i", 0.1081, 0.4938, 0.224], ["C", "2i", 0.1242, 0.9016, 0.6282], ["C", "2i", 0.1388, 0.741, 0.5889], ["C", "2i", 0.2043, 0.2055, 0.7145], ["C", "2i", 0.2594, 0.0571, 0.6657], ["C", "2i", 0.2943, 0.7352, 0.5871], ["C", "2i", 0.3192, 0.3847, 0.7739], ["C", "2i", 0.3073, 0.4983, 0.9005], ["C", "2i", 0.326, 0.0897, 0.0347], ["C", "2i", 0.4135, 0.0521, 0.6638], ["C", "2i", 0.4295, 0.8888, 0.6236], ["C", "2i", 0.4489, 0.4467, 0.7101], ["C", "2i", 0.4202, 0.6668, 0.9614], ["C", "2i", 0.4509, 0.2707, 0.1022], ["C", "2i", 0.4399, 0.3831, 0.2296], ["H", "2i", 0.032, 0.6233, 0.5628], ["H", "2i", 0.0444, 0.6558, 0.986], ["H", "2i", 0.0667, 0.2366, 0.0847], ["H", "2i", 0.1068, 0.7413, 0.8521], ["H", "2i", 0.1542, 0.4728, 0.3201], ["H", "2i", 0.2122, 0.5654, 0.1885], ["H", "2i", 0.2187, 0.0923, -0.0283], ["H", "2i", 0.2099, 0.4509, 0.9523], ["H", "2i", 0.3096, 0.6104, 0.5605], ["H", "2i", 0.2847, 0.0314, 0.1145], ["H", "2i", 0.3721, 0.0048, 0.9613], ["H", "2i", 0.344, 0.3341, 0.2829], ["H", "2i", 0.4574, 0.3628, 0.6096], ["H", "2i", 0.4081, 0.7519, 0.0597], ["H", "2i", 0.4493, 0.1147, 0.3759], ["H", "2i", 0.522, 0.1688, 0.6941], ["O", "2i", 0.0124, 0.6008, 0.2637], ["O", "2i", 0.1613, 0.1587, 0.3759], ["O", "2i", 0.2103, 0.835, 0.2491]], "relaxed_in": "r²SCAN+rVV10", "starting_structure": "a measured one from the Crystallography Open Database"}, "ground_state": {"method": "r²SCAN+rVV10", "program": "our DFT code", "energy_above_hull_meV_per_atom": 189, "magnetic_order": "none"}, "notes_on_the_results": {"notes": ["The remaining notes are on the crystal's structure and ground state.", "Its volume ends 10% smaller and its cell's c ends 8% shorter than in the measured structure from which it began. The calculation leaves out thermal and zero-point expansion.", "In our tests on crystals of molecules, so narrow a gap in r²SCAN+rVV10 was typically 25 to 40% narrower than HSE06's, which may itself be too narrow."]}, "run_times": {"this_property": ["Our DFT code, r²SCAN+rVV10 single point with density of states (76 atoms, 36 k-points, 336-point k-mesh for the density of states): 5.7 min on 16 vCPUs (Intel Xeon)."]}}